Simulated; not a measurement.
{"formula": "RhZn", "space_group": "C2/m", "property": "relaxed structure and formation energy", "method": {"name": "r²SCAN", "program": "dft", "known_error": "On alloys and other crystals with few anions or none in our tests, it missed measured formation enthalpies by 0.05 eV per atom and volumes by 1.5% on average. Its competing phases and elements may have used any of our builds. Put on one zero, their energies agreed within 0.13 meV per atom in nine of ten, but about one magnetic run in fifty ended in another state."}, "notes": ["A learned potential took the relaxation's first steps, and DFT finished it. No distortion of lower symmetry was looked for, except any that an order of spins or orbitals brings, so the crystal may be unstable against one.", "The hull is built from a list of measured and predicted phases of these elements, in the same method. Most of those were relaxed by a learned potential and then loosely by DFT, which in a few left the potential's cell as it was.", "In our tests the cohesive energies of 22 transition metals missed by 0.4 eV per atom on average, and a compound carries its elements' errors in proportion.", "The states at the Fermi level are averaged over about 0.1 eV.", "The formation energy is relative to fcc Rh and hcp Zn."], "values": {"formation_energy_eV_per_atom": -0.358, "energy_above_hull_meV_per_atom": 77, "cohesive_energy_eV_per_atom": 3.81, "band_gap_eV": 0.0, "states_at_fermi_level_per_eV_per_atom": 0.39, "unenhanced_sommerfeld_coefficient_mJ_per_K2_per_mol_of_atoms": 0.91, "density_g_per_cm3": 10.31, "volume_Å3_per_atom": 13.56, "magnetic_order": "none", "dimensions_of_bonding": 3, "is_polar": false, "nearest_neighbours_Å": {"Rh–Zn": 2.58}, "neighbours": {"Rh": "7 Zn at 2.58 to 2.65 Å and 5 Rh (2 at 2.68, 2 at 2.79 and 1 at 2.85 Å) [anticuboctahedron]", "Zn": "7 Rh at 2.58 to 2.65 Å and 5 Zn (1 at 2.71, 2 at 2.79 and 2 at 2.84 Å) [anticuboctahedron]"}, "lowest_mixture_of_other_formulas": [{"formula": "Rh3Zn4", "space_group": "R-3", "share_of_atoms": 0.778, "formation_energy_eV_per_atom": -0.451, "structure_is_from": "Alexandria"}, {"formula": "Rh3Zn", "space_group": "I4/mmm", "share_of_atoms": 0.222, "formation_energy_eV_per_atom": -0.202, "structure_is_from": "the Materials Project"}], "energy_above_that_mixture_meV_per_atom": 37}, "structure": {"cell": {"a": 9.501, "b": 2.792, "c": 4.427, "beta": 112.55}, "sites": [["Rh", "4i", 0.1306, 0, 0.2983], ["Zn", "4i", 0.3821, 0, 0.2053]], "relaxed_in": "r²SCAN", "before_relaxation": {"source": "a calculated one from the Alexandria database", "space_group": "C2/m", "cell": {"a": 9.621, "b": 2.832, "c": 4.473, "beta": 112.61}, "sites": [["Rh", "4i", 0.1304, 0, 0.2991], ["Zn", "4i", 0.3819, 0, 0.2042]]}}, "notes_on_the_results": {"notes": ["The crystal lies 77 meV per atom above another structure of this formula, one from the Materials Project in space group Pm-3m. That structure has a formation energy of −0.436 eV per atom and 13.3 Å³ per atom, and is listed with 2 atoms in its primitive cell. On its own mesh of k-points, that structure's gap is zero in r²SCAN. The Materials Project or the COD lists a sample in that space group.", "No lower state came from starting with parallel spins."]}, "run_times": {"relaxation_and_ground_state": ["The learned potential PET-MAD, first guess at the structure, which DFT may not use (4 atoms): 15 s on 4 vCPUs (Intel Xeon).", "r²SCAN single point, 4 runs (4 atoms): from 8 s (640 k-points, light settings) to 20 s (640 k-points, spin-polarised, light settings) on 4 vCPUs (Intel Xeon), summing to 59 s.", "r²SCAN relaxation, 2 runs (4 atoms): 12 s (800 k-points, 6 steps) and 35 s (4,096 k-points, 5 steps) on 16 vCPUs (Intel Xeon).", "r²SCAN single point with band energies (4 atoms, 972 k-points, bands at 1,074 k-points): 6 s on 16 vCPUs (Intel Xeon).", "Together these used 19 vCPU-minutes."]}}